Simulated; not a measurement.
{"formula": "Ti3Rh2Sn3", "space_group": "P-62m", "property": "magnetic moments under pressure", "method": {"name": "r²SCAN, from cells of slightly less and more volume with the shape and atoms relaxed, at 0 K", "program": "dft", "known_error": "In our tests of r²SCAN on three strongly magnetic metals, the net moment's fall with pressure was within 12% of the measured one in two of them, but three times too small in YFe₂, and in 29 crystals whose d ln m/d ln V was 1 or more, another meta-GGA found no magnetic order in half, and typically differed by a factor of two in the rest."}, "notes": ["The values leave out spin–orbit coupling."], "caution": "The crystal's structure or ground state is in some doubt; see the notes after the results.", "values": {"log_moment_slope_with_log_volume": 3.18, "hydrostatic_bulk_modulus_GPa": 133}, "structure": {"cell": {"a": 7.399, "c": 3.007}, "sites": [["Ti", "3f", 0.3852, 0, 0], ["Rh", "2d", "1/3", "2/3", 0.5], ["Sn", "3g", 0.7404, 0, 0.5]], "relaxed_in": "r²SCAN", "starting_structure": "a calculated one from the Alexandria database"}, "ground_state": {"method": "r²SCAN", "program": "dft", "energy_above_hull_meV_per_atom": 81, "magnetic_order": "ferrimagnetic", "kind_of_order_is_decided_in_this_method": false}, "notes_on_the_results": {"notes": ["With 2% less and more volume (steps of 0.02 in ln V), and the shape and atoms relaxed, in the same magnetic order, the pressure changes by +2.78 and −2.52 GPa, which is a bulk modulus of 133 GPa. Each 1% of volume changes a by 0.34% and c by 0.33%.", "The integral of the spin density's size, which is 0.21 μB per atom, changes by −6.34% when squeezed and by +6.36% when stretched, so d ln m/d ln V is 3.18. The net moment changes by −0.044 and +0.042 μB per formula unit.", "The remaining notes are on the crystal's structure and ground state.", "The magnetic order is undecided, since most of the net moment is that of Ti spins, alone or in chains or layers, on which the other spins' couplings largely cancel, and no order was obtained that differs only in that these alternate. DFT often gives a metal weak moments that the real one lacks, so this one's may not be real."]}, "run_times": {"this_property": ["r²SCAN relaxation in a fixed cell, 8 runs (8 atoms, 784 k-points, spin-polarised): from 56 s (2 steps) to 2.1 min (3 steps) on 16 vCPUs (Intel Xeon), summing to 11 min."]}}